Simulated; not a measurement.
{"formula": "B2F4", "space_group": "P2_1/c", "property": "orbital make-up of the electronic states", "method": {"name": "r²SCAN+rVV10, with Löwdin's projections of the states", "program": "our DFT code", "known_error": "In our tests on 61 crystals, our DFT code and VASP agreed within 0.05 eV on a centre and 1 point on a share nine times in ten, but another choice of orbitals often changes a share by 10 to 60% of itself, and typically moves a centre by 0.1 eV, or by 0.3 for an early metal's d and 0.7 for a metal's p."}, "notes": ["Our DFT code projects the states on free atoms' orbitals, made orthogonal by Löwdin's method, and our own script averages over energy, so counts and shares are approximate.", "A shell's centre is the mean energy of the middle 80% of its filled states, over all its element's atoms, and its marks are the means around their 10% and 90% points. Its count includes its share of the bonds, so a formally empty shell has one too.", "What a shell has below the lowest energy that is counted, as in the 2s bands of N, O and F, is left out, so its count can be short.", "Energies are from the valence-band top, and states are counted down to −12 eV. A shell may have gaps between its marks, so its centre is a mean and needn't be a level. Weight in a distant band can pull a mark far out, and the centre too.", "The shares of the highest filled and the lowest empty state are means over any states that are degenerate with them. Those within 0.3 eV can differ, since a flatter band nearby can outweigh that state.", "The rest of the states lies in shells that aren't named, such as most elements' outer s, or in no orbital, as between the atoms.", "The remaining notes are on the crystal's structure and ground state.", "In a crystal of molecules, the gap in r²SCAN+rVV10 was typically 35 to 45% narrower than by G₀W₀ in our tests."], "caution": "The crystal's structure or ground state is in some doubt; see the notes after the results.", "values": {"filled_shells": {"B 2p": {"electrons_per_atom": 1.2, "centre_eV": -4.07, "lower_mark_eV": -6.1, "upper_mark_eV": -0.2}, "F 2p": {"electrons_per_atom": 5.5, "centre_eV": -3.99, "lower_mark_eV": -6.6, "upper_mark_eV": -2.0}}, "shares_within_0.3_eV_of_the_valence_band_top_percent": {"F 2p": 49, "B 2p": 28, "the rest": 23}, "shares_within_0.3_eV_of_the_conduction_band_bottom_percent": {"B 2p": 79, "F 2p": 17, "the rest": 4}, "shares_of_the_highest_filled_state_percent": {"F 2p": 51, "B 2p": 29, "the rest": 20}, "shares_of_the_lowest_empty_state_percent": {"B 2p": 82, "F 2p": 15, "the rest": 3}}, "structure": {"cell": {"a": 4.538, "b": 5.493, "c": 6.409, "beta": 116.88}, "sites": [["B", "4e", 0.147, 0.0321, 0.1399], ["F", "4e", 0.1056, -0.0302, 0.3246], ["F", "4e", 0.425, 0.1448, 0.1811]], "relaxed_in": "r²SCAN+rVV10", "starting_structure": "a measured one from the Crystallography Open Database"}, "ground_state": {"method": "r²SCAN+rVV10", "program": "our DFT code", "energy_above_hull_meV_per_atom": 137, "magnetic_order": "none"}, "notes_on_the_results": {"notes": ["The remaining notes are on the crystal's structure and ground state.", "The crystal's relaxation moved far from the starting structure.", "Its volume ends 16% smaller and its cell's b ends 16% shorter than in the measured structure from which it began. The calculation leaves out thermal and zero-point expansion."]}, "run_times": {"this_property": ["Our DFT code, r²SCAN+rVV10 single point with density of states (12 atoms, 150 k-points, 1,300-point k-mesh for the density of states): 29 s on 16 vCPUs (Intel Xeon)."]}}